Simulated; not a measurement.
{"formula": "MnFe7", "space_group": "Im-3m", "property": "relaxed structure and formation energy", "method": {"name": "r²SCAN", "program": "dft", "known_error": "On magnetic metals in our tests, it missed measured formation enthalpies by 0.08 eV per atom and volumes by 2% on average. Its competing phases and elements may have used one too. Put on one zero, their energies agreed within 0.13 meV per atom in nine of ten, but about one magnetic run in fifty ended in another state."}, "notes": ["A learned potential took the relaxation's first steps, and DFT finished it. No distortion of lower symmetry was looked for, except any that an order of spins or orbitals brings, so the crystal may be unstable against one.", "The hull is built from a list of measured and predicted phases of these elements, in the same method. Most of those were relaxed by a learned potential and then loosely by DFT, which in a few left the potential's cell as it was.", "In our tests the cohesive energies of 22 transition metals missed by 0.4 eV per atom on average, and a compound carries its elements' errors in proportion.", "The states at the Fermi level are averaged over about 0.1 eV.", "A label such as Fe1 counts that element's sites, in the structure's order.", "The formation energy is relative to antiferromagnetic δ-Mn (lower in r²SCAN than its usual form) and ferromagnetic bcc Fe.", "r²SCAN puts the magnetic metals Cr, Fe and Co too low in energy beside many of their compounds, so one that has been made can seem unstable, most of all where that element is among its competing phases. In our tests, the formation energies of CoSb, Co₂P, Zr₂Co, HfCo₂, FeGe, FeSi and Cr₃Si lay about 0.1 to 0.2 eV per atom above measured ones, but those of Pt's alloys with Cr or Fe (CrPt₃, FePt, FePt₃ and Fe₃Pt) lay about as far below.", "r²SCAN can give a metal moments that are too large, or that the real one lacks, and can choose the wrong order."], "structure": {"cell": {"a": 5.788}, "sites": [["Mn", "2a", 0, 0, 0], ["Fe", "6b", 0, 0.5, 0.5], ["Fe", "8c", 0.25, 0.25, 0.25]], "relaxed_in": "r²SCAN", "before_relaxation": {"source": "a calculated one from the Open Quantum Materials Database", "space_group": "Im-3m", "cell": {"a": 5.628}, "sites": [["Mn", "2a", 0, 0, 0], ["Fe", "6b", 0, 0.5, 0.5], ["Fe", "8c", 0.25, 0.25, 0.25]]}}, "values": {"formation_energy_eV_per_atom": 0.064, "energy_above_hull_meV_per_atom": 64, "cohesive_energy_eV_per_atom": 4.42, "band_gap_eV": 0.0, "states_at_fermi_level_per_eV_per_atom": 0.59, "unenhanced_sommerfeld_coefficient_mJ_per_K2_per_mol_of_atoms": 1.4, "density_g_per_cm3": 7.64, "volume_Å3_per_atom": 12.12, "magnetic_order": "ferromagnetic", "kind_of_order_is_decided_in_this_method": true, "net_moment_μB_per_formula_unit": 22.24, "dimensions_of_bonding": 3, "is_polar": false, "nearest_neighbours_Å": {"Fe–Fe": 2.51, "Mn–Fe": 2.51}, "neighbours": {"Mn": "14 Fe (8 at 2.51 and 6 at 2.89 Å)", "Fe1": "12 Fe (8 at 2.51 and 4 at 2.89 Å) and 2 Mn at 2.89 Å", "Fe2": "2 Mn at 2.51 Å and 12 Fe (6 at 2.51 and 6 at 2.89 Å)"}, "lowest_mixture_of_other_formulas": [{"formula": "Fe", "share_of_atoms": 0.875}, {"formula": "Mn", "share_of_atoms": 0.125}], "energy_above_that_mixture_meV_per_atom": 64}, "notes_on_the_results": {"notes": ["Another structure of this formula, one from Alexandria in space group I4/mmm, lies 4 meV per atom below the crystal, which counts as a tie, and has nearly the same volume.", "The relaxed crystal is itself among the listed phases, one built by analogy with a form of Fe₇Co."]}, "run_times": {"relaxation_and_ground_state": ["The learned potential PET-OMat, first guess at the structure, which DFT may not use (8 atoms): 15 s on 4 vCPUs (AMD EPYC).", "r²SCAN single point, 12 runs (spin-polarised): from 6 s (8 atoms, 5×5×5 k-mesh) to 34 s (16 atoms, 256 k-points, light settings) on 4 vCPUs (AMD EPYC), summing to 3.5 min.", "r²SCAN single point (16 atoms, 256 k-points, spin-polarised, light settings): 16 s on 16 vCPUs (AMD EPYC).", "r²SCAN relaxation (8 atoms, 8×8×8 k-mesh, spin-polarised, 6 steps): 21 s on 4 vCPUs (AMD EPYC).", "r²SCAN relaxation, 3 runs (spin-polarised): from 9 s (8 atoms, 8×8×8 k-mesh, 5 steps) to 56 s (16 atoms, 240 k-points, 10 steps) on 16 vCPUs (AMD EPYC), summing to 98 s.", "r²SCAN single point (8 atoms, 8×8×8 k-mesh, spin-polarised, light settings): 1.7 min on 4 vCPUs (AMD EPYC).", "r²SCAN single point with band energies (8 atoms, 10×10×10 k-mesh, bands at 96 k-points, spin-polarised): 12 s on 16 vCPUs (AMD EPYC).", "Together these used 57 vCPU-minutes."]}}